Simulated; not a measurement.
{"formula": "Sc5Ga2Sn", "space_group": "I4/mcm", "property": "Bader charges", "method": {"name": "r²SCAN, with Bader's analysis of the density", "program": "our DFT code", "known_error": "In our tests on over 100 crystals, our DFT code's and VASP's mean charges of an element differed by 0.01 e in the median, and by about 0.3 e at most, in perchlorates, where our DFT code's match a calculation with all the electrons."}, "notes": ["Sites are numbered by element in the order of the structure's list, and are given only where an element's atoms differ by 0.05 e or more.", "A Bader charge is not an oxidation state: in a salt it's usually smaller, and in an alloy it also counts how the atoms share the space.", "Our own script averages the atoms' charges, and gives any maximum of the density on a bond between two like atoms of a non-metal or metalloid to those atoms.", "Electrons between the atoms, as in an electride, count as an atom's unless the density has a maximum there.", "The values leave out spin–orbit coupling."], "caution": "The crystal's structure or ground state is in some doubt; see the notes after the results.", "values": {"mean_charges_e": {"Sc": 1.34, "Ga": -2.05, "Sn": -2.42}, "charges_of_unlike_sites_e": {"Sc1": 1.43, "Sc2": 1.32}, "mean_basin_volumes_Å3": {"Sc": 14.0, "Ga": 29.7, "Sn": 41.5}, "electrons_outside_the_atoms_per_formula_unit": 0.2}, "structure": {"cell": {"a": 7.346, "c": 12.839}, "sites": [["Sc", "4c", 0, 0, 0], ["Sc", "16l", 0.1604, 0.6604, 0.1437], ["Ga", "8h", 0.3674, 0.8674, 0], ["Sn", "4a", 0, 0, 0.25]], "relaxed_in": "r²SCAN", "starting_structure": "a calculated one from the Alexandria database"}, "ground_state": {"method": "r²SCAN", "program": "our DFT code", "energy_above_hull_meV_per_atom": 0, "magnetic_order": "ferromagnetic", "kind_of_order_is_decided_in_this_method": false}, "notes_on_the_results": {"notes": ["The density has maxima away from the nuclei, whose 0.20 electrons per formula unit belong to no atom.", "The remaining notes are on the crystal's structure and ground state.", "The magnetic order is undecided, since the lowest states are too close to rank with confidence. DFT often gives a metal weak moments that the real one lacks, so this one's may not be real."]}, "run_times": {"this_property": ["Our DFT code, r²SCAN single point with Bader charges (16 atoms, 245 k-points, spin-polarised): 39 s on 16 vCPUs (AMD EPYC)."]}}